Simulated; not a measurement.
{"formula": "CsBa(O2)2", "space_group": "I4_1/amd", "property": "band gap", "method": {"name": "HSE06, without phonons or spin–orbit coupling", "program": "dft", "known_error": "In our tests HSE06 and r²SCAN disagreed on which magnets are half-metals, as on Co₂MnSi and Co₂FeSi, and we have no test of one spin's gap against measurement."}, "notes": ["HSE06 exaggerates a metal's splitting of the spins, and can make a half-metal of one that really has no such gap, or no moments.", "The calculation keeps the crystal's symmetry, so it could miss a gap that needs orbitals or charges to order, or atoms to pair.", "The remaining notes are on the crystal's structure and ground state.", "r²SCAN can give a metal moments that are too large, or that the real one lacks, and can choose the wrong order."], "caution": "The crystal's structure or ground state is in some doubt; see the notes after the results.", "values": {"band_gap_eV": 0.0, "gap_of_one_spin_eV": 5.6, "sizes_of_the_largest_moments_within_atomic_spheres_μB": {"O": 0.18}}, "structure": {"origin_choice": 2, "cell": {"a": 6.56, "c": 11.287}, "sites": [["Cs", "4a", 0, 0.75, 0.125], ["Ba", "4b", 0, 0.25, 0.375], ["O", "16h", 0, 0.1446, 0.6133]], "relaxed_in": "r²SCAN", "starting_structure": "a calculated one from the Alexandria database"}, "ground_state": {"method": "r²SCAN", "program": "dft", "energy_above_hull_meV_per_atom": 62, "band_gap_eV": 0.0, "magnetic_order": "ferromagnetic"}, "notes_on_the_results": {"notes": ["It is a half-metal in HSE06: the majority spin has a gap of 5.60 eV, with the Fermi level about 1.4 eV above the gap's lower edge.", "In r²SCAN it is a half-metal too.", "The remaining notes are on the crystal's structure and ground state.", "The crystal's O₂ or O₃ groups have unpaired electrons, which r²SCAN spreads into a band. The superoxides of K, Rb and Cs are really insulators (Kováčik et al., 2012, arXiv:1206.1423), and this crystal may well be one too."]}, "run_times": {"this_property": ["HSE06 single point with band energies (12 atoms, 75 k-points, bands at 8 k-points, spin-polarised): 40 s on 16 vCPUs (Intel Xeon)."]}}